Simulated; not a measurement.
{"formula": "In3AlSb4", "space_group": "I-42m", "property": "point defect", "of": {"defect": "Sb vacancy"}, "method": {"name": "HSE06 supercell at one k-point, with the atoms held where r²SCAN+rVV10 left them after a search in PBEsol, and corrected for its size", "program": "VASP 6.6.1, with our DFT code for the band gap and the permittivities, our DFT code for the step to the valence-band top, and pydefect 0.10.1 for the correction", "known_error": "Seven anion vacancies' levels were 0.5 eV from measured ones on average. Any check of this hybrid's levels against measurement, here or in the notes, used r²SCAN's step from the supercell's highest filled level to the valence-band top. None was repeated with the hybrid's own step, which is used here. That step is calculated in our DFT code, and is taken to be the same in VASP."}, "notes": ["Charges from +3 to −3 were calculated, in a supercell of 48 atoms whose images lie 12.0 Å apart. There, at one mean-value k-point, away from Γ, VASP relaxed 22 defect structures with PBEsol, and then, with r²SCAN+rVV10, the best at each charge that the defect held. A relaxation stops, often at its first step in the second functional, once it is predicted to gain under 4 meV more in the first or 8 meV in the second, and that gain is counted. One that runs out of steps may have up to 50 meV left. The size correction (after Kumagai and Oba) uses a static permittivity of 15.1 to 15.2 by axis.", "The remaining notes are on the crystal's structure and ground state.", "Without spin–orbit coupling, a narrow gap in r²SCAN+rVV10 of a compound of Sb, Te, Hg or Tl can be too wide as well as too narrow.", "With spin–orbit coupling a gap in r²SCAN+rVV10 is usually too narrow, so it needn't be nearer the real one than the gap without."], "caution": "Some of these results are doubtful; see the notes after them.", "values": {"host_band_gap_eV": 0.83, "stable_charges": [3, 1, -1, -3], "further_charges_may_be_stable": true, "transition_levels": [{"charges": "+3/+1", "above_valence_band_eV": 0.01, "below_conduction_band_eV": 0.82}, {"charges": "+1/-1", "above_valence_band_eV": 0.63, "below_conduction_band_eV": 0.2}, {"charges": "-1/-3", "above_valence_band_eV": 0.82, "below_conduction_band_eV": 0.01}]}, "structure": {"cell": {"a": 6.425, "c": 12.845}, "sites": [["In", "2a", 0, 0, 0], ["In", "4d", 0, 0.5, 0.25], ["Al", "2b", 0, 0, 0.5], ["Sb", "8i", 0.2395, 0.2395, 0.3792]], "relaxed_in": "r²SCAN+rVV10", "starting_structure": "a guess, made by putting other elements into another crystal's structure, and relaxing or resizing it with learned potentials"}, "ground_state": {"method": "r²SCAN+rVV10", "program": "our DFT code", "energy_above_hull_meV_per_atom": 1, "magnetic_order": "none"}, "notes_on_the_results": {"notes": ["VASP then ran HSE06 on seven of the defect's structures and on the perfect cell, with the atoms held. Those are the states that were stable in r²SCAN or might become so, and the hybrid hasn't tested any other charge. The valence-band top is the perfect cell's highest level, moved by HSE06's own step from its k-point to the true top, and the gap of 0.8 eV is HSE06's by our DFT code. These values leave out spin–orbit coupling, which narrows the ground state's gap by 0.22 eV. The step from the perfect cell's highest filled level to the valence-band top is 0.19 eV, by two HSE06 runs in our DFT code on r²SCAN+rVV10's structures: the perfect supercell at its one k-point, and the crystal's own cell on a k-mesh. Having only one k-point shifts that level, usually downwards through the exact exchange, and counting the step from it cancels that error.", "As the Fermi level rises through the gap, the defect's charge goes from +3 to +1, then −1, then −3. (+3/+1) lies 0.01 eV above the valence-band top and 0.82 eV below the conduction-band bottom. It takes more than one electron at once (negative U), and there the charge +2 lies 0.26 eV higher. (+1/−1) lies 0.63 eV above the valence-band top and 0.20 eV below the conduction-band bottom. It takes more than one electron at once, but there the charge 0 lies 0.03 eV higher, so near that a negative U isn't shown. (−1/−3) lies 0.82 eV above the valence-band top and 0.01 eV below the conduction-band bottom. It takes more than one electron at once, but there the charge −2 lies 0.06 eV higher, so near that a negative U isn't shown.", "Counting from the valence-band top, the study from r²SCAN+rVV10's energies, in the same gap, has (+1/−1) at 0.45 eV; (−1/−3) at 0.74 eV.", "At a charge of +3, its nearest Al (at first 2.67 Å away) moves about 0.6 Å outwards, and its 3 nearest In (at first 2.82 Å away) move about 0.6 Å outwards. At a charge of +1, its nearest Al (at first 2.67 Å away) moves about 0.5 Å outwards, and its 3 nearest In (at first 2.82 Å away) move by up to 0.5 Å outwards and 0.6 Å inwards. At a charge of −1, one In atom nearby moves 1.2 Å towards the site, and then has 3 Sb at 2.95 to 3.38 Å and 1 Al at 2.99 Å, while 2 other In atoms move 0.6 to 0.7 Å towards the site. At a charge of −3, one In atom nearby moves 2.5 Å, into the empty site, and then has 1 Al at 2.68 Å and 2 In at 2.80 Å.", "That near the valence-band top, and at so high a charge, (+3/+1) may not lie in the gap at all, given the error of the correction for the cell's size. That near the conduction-band bottom, and at so high a charge, (−1/−3) may not lie in the gap at all, given the error of the correction for the cell's size.", "At a charge of −3 it has in effect become In on Sb's site beside a vacancy of In. No barrier to that change was calculated, so a plain vacancy may persist, with other levels. Only the nearest neighbours are listed, so longer bonds may be left out."]}, "run_times": {"this_property": ["Our DFT code, r²SCAN single point, 2 runs (8 atoms): 7 s (32 k-points) and 11 s (147 k-points) on 4 vCPUs (AMD EPYC).", "Our DFT code, r²SCAN single point with band energies, 3 runs (8 atoms): from 11 s (5×5×5 k-mesh, bands at 3 k-points) to 20 s (5×5×5 k-mesh, bands at 61 k-points) on 4 vCPUs, summing to 48 s.", "Our DFT code, HSE06 single point with band energies (8 atoms, 75 k-points, bands at 1 k-point): 52 s on 16 vCPUs (AMD EPYC).", "Our DFT code, r²SCAN DFPT Γ-point phonons, permittivity and Born charges with their ground state (8 atoms, 147 k-points, further k-points of its own for the field's response): 71 s on 16 vCPUs (AMD EPYC).", "pydefect, finite-size charge corrections, 31 runs: 2 to 3 s each on 4 vCPUs, summing to 78 s.", "Our DFT code, HSE06 single point of the perfect supercell for the step to the valence-band top (48 atoms, 1 k-point): 73 s on 16 vCPUs (Intel Xeon).", "Our DFT code, HSE06 single point with band edges for the step to the valence-band top (8 atoms, 100 k-points): 1.7 min on 16 vCPUs (Intel Xeon).", "Its runs, timed or not, include those on the perfect crystal, and the semilocal search for the defect's structures."]}}